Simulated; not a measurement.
{"formula": "Li2CrUSe4", "space_group": "P2/m", "property": "plasma frequency and Fermi velocity", "method": {"name": "r²SCAN", "program": "The DFT code and BoltzTraP2 26.3.1", "known_error": "In our tests on 28 metals, its plasma frequencies missed the measured ones by 13% in the median and were mostly too high, most of all in the magnets Fe and FeSn, at 1.7 and 2.6 times the measured."}, "notes": ["BoltzTraP2 interpolated the bands from 871 irreducible k-points. The sums over the Fermi surface are at 300 K, without spin–orbit coupling. The plasma frequency is Drude's, unscreened. All electrons are taken to have one mean free path λ, which isn't calculated. Correlations that make electrons heavier are left out.", "In reality an actinide's 5f bands are much changed by spin–orbit coupling and by correlation, which are left out, so these figures are only a rough guide wherever those bands reach the Fermi level.", "These are the figures of the magnetic order that is given, and can change much with that order.", "The remaining notes are on the crystal's structure and ground state.", "A partly filled 5f shell has several states in r²SCAN, and a calculation can end in one that is up to 0.1 eV per atom above the lowest, with another gap and another ranking of the magnetic orders.", "The ground state's moments on uranium are the spins alone, without the orbital moments that spin–orbit coupling brings. The real moments on uranium, and their order, may be quite different, or they may vanish.", "r²SCAN puts the filled 5f levels of uranium too high and the empty ones too low, which can close a gap, and then makes its magnetic order unreliable.", "Without a U, r²SCAN can turn an insulating sulfide or selenide with moments into a metal, as r²SCAN did GaV₄S₈ in our tests, though most such metals had no gap in HSE06 either.", "r²SCAN can give a metal moments that are too large, or that the real one lacks, and can choose the wrong order."], "caution": "Some of these results are doubtful; see the notes after them.", "values": {"plasma_frequency_eV": 0.92, "rms_fermi_velocity_1e5_m_per_s": 1.7, "resistivity_times_mean_free_path_1e-16_ohm_m2": 108, "lowest_plasma_frequency_eV": 0.56, "highest_plasma_frequency_eV": 1.11, "resistivity_times_mean_free_path_along_best_axis_1e-16_ohm_m2": 81.4, "resistivity_times_mean_free_path_along_worst_axis_1e-16_ohm_m2": 266, "spin_polarisation_of_current_percent": 100}, "structure": {"cell": {"a": 6.703, "b": 3.976, "c": 6.824, "beta": 108.52}, "sites": [["Li", "1a", 0, 0, 0], ["Li", "1e", 0.5, 0.5, 0], ["Cr", "1f", 0, 0.5, 0.5], ["U", "1g", 0.5, 0, 0.5], ["Se", "2m", 0.2251, 0, 0.7375], ["Se", "2n", 0.2319, 0.5, 0.2472]], "relaxed_in": "r²SCAN", "starting_structure": "a calculated one from the Alexandria database"}, "ground_state": {"method": "r²SCAN", "program": "dft", "energy_above_hull_meV_per_atom": 45, "magnetic_order": "ferromagnetic", "kind_of_order_is_decided_in_this_method": false}, "notes_on_the_results": {"notes": ["The plasma frequency is 1.11 eV at 3° from a, 0.99 along b and 0.56 at 3° from the normal to the ab plane, with a root mean square of 0.92.", "The resistivity times λ is 81.4 × 10⁻¹⁶ Ω m² along a, 84.6 along b and 266 normal to the ab plane, with a harmonic mean of 108.", "The mean plasma frequency is 0.92 eV for the majority spin and 0.00 eV for the minority spin, which add in squares. In these sums the two spins have 0.24 and 0.00 states per eV and atom. With one relaxation time, the current's spin polarisation is 100%, in favour of the majority spin.", "In this method it has few carriers, whose number rests on a slight overlap of the bands, so these figures are only rough.", "The remaining notes are on the crystal's structure and ground state.", "The magnetic order is undecided, since the lowest states are too close to rank with confidence."]}, "run_times": {"this_property": ["r²SCAN single point with band energies, 5 runs (8 atoms, 560 k-points, spin-polarised): from 31 s (bands at 126 k-points) to 59 s (bands at 320 k-points) on 16 vCPUs (Intel Xeon), summing to 3.7 min.", "BoltzTraP2, band interpolation and Boltzmann transport, 3 runs (8 atoms, 5 bands): from 2 s (126 irreducible k-points) to 4 s (871 irreducible k-points) on 4 vCPUs (AMD EPYC), summing to 8 s.", "Together these used 59 vCPU-minutes."]}}